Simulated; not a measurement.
{"formula": "Ba4PdSI2", "space_group": "P2/m", "property": "magnetic ground state among collinear orders", "method": {"name": "r²SCAN+rVV10", "program": "dft", "known_error": "On metals with no moment on V to Ni or in an f shell in our tests, it told rightly whether a magnet has a net moment or is an antiferromagnet in 4 of 7, gave moments to 7 of 18 that have no magnetic order, and made weak magnets' moments several times too large. Its competing phases and elements may have used any of our builds. Put on one zero, their energies agreed within 0.13 meV per atom in nine of ten, but about one magnetic run in fifty ended in another state."}, "notes": ["The moments are spins alone, and a site's is that within a sphere whose radius is about 0.4 of its atom's shortest bond.", "A label such as Ba1 counts that element's sites, in the structure's order.", "The values with spin–orbit coupling rest on a further run, with no atom moved and the spins started along c. All the others leave it out.", "The polarisation is averaged over about 0.1 eV."], "caution": "Some of these results are doubtful; see the notes after them.", "structure": {"cell": {"a": 8.189, "b": 4.547, "c": 8.71, "beta": 107.76}, "sites": [["Ba", "2m", 0.2675, 0, 0.7929], ["Ba", "2n", 0.2272, 0.5, 0.2], ["Pd", "1a", 0, 0, 0], ["S", "1e", 0.5, 0.5, 0], ["I", "1f", 0, 0.5, 0.5], ["I", "1g", 0.5, 0, 0.5]], "relaxed_in": "r²SCAN+rVV10", "starting_structure": "a calculated one from the Alexandria database"}, "values": {"magnetic_order": "ferromagnetic", "kind_of_order_is_decided_in_this_method": false, "net_moment_μB_per_formula_unit": 1.5, "magnetisation_T": 0.057, "site_moments_μB": {"Ba1": 0.06, "Ba2": 0.09}, "spin_polarisation_at_fermi_level_percent": 41, "with_spin_orbit": {"net_spin_moment_μB_per_formula_unit": 1.45}, "without_it_on_the_same_k_points": {"net_spin_moment_μB_per_formula_unit": 1.45}, "list_of_orders": [{"order": "parallel spins", "energy_meV_per_magnetic_atom": 0}, {"order": "no moments", "energy_meV_per_magnetic_atom": 15.1}]}, "ground_state": {"method": "r²SCAN+rVV10", "program": "dft", "energy_above_hull_meV_per_atom": 29}, "notes_on_the_results": {"notes": ["By their coarse meshes of k-points, the list's energies can be several meV off.", "The magnetic order is undecided, since the lowest states are too close to rank with confidence. One of them has no moments, and the values are for another. DFT often gives a metal weak moments that the real one lacks, so this one's may not be real.", "This is the lowest state found from seven collinear starts. The list's distances and energies, per Ba, are from rougher runs with fewer k-points, on the structure relaxed from parallel spins. With the two compared states relaxed and with the full k-points, the best other state lies 2.1 meV per Ba higher. Most of the moment lies outside the spheres of the atoms that count as magnetic, so these energies aren't couplings between those atoms' spins."]}}